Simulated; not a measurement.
{"formula": "CdZnO2", "space_group": "P2_1", "property": "spontaneous polarisation and its reversal", "method": {"name": "r²SCAN, by the Berry phase along a path from a relaxed non-polar structure, at 0 K", "program": "The DFT code, with our own scripts for that structure, the path, the branch and the barrier", "known_error": "In our tests on 22 ferroelectric phases, the polarisation at 0 K was typically 28% from the one measured at finite temperature and usually too high, by half or more in all five with barriers under 5 meV per atom. At worst it was 6.6 times the measured one in SrBi₂Ta₂O₉ and 3.5 times in Sn₂P₂S₆, or 1.9 and 2.3 times other published values, which we took up only after seeing those misses. No measurement tests the barrier or the field."}, "notes": ["The polarisation by this route is the change from the reference, a non-polar structure halfway to the reversed crystal, on the one branch that the Berry phase follows over 7 points of a path from there to the crystal, which are interpolated and not relaxed. It is the charge that this route carries, and one that moves other atoms, or turns whole molecules, can give another size or the opposite sign.", "The reference was relaxed with its symmetry held, and is given with its own axes, origin and order of sites.", "The ideal field comes from the path's steepest slope of the energy against the polarisation, with the whole crystal turning over at once. Real crystals switch at far lower fields, by moving the walls between domains, if they don't break down first.", "Of six far references that were found, DFT was given only the two that a learned potential, PET-OMat, chose after relaxing each itself. No value here is the potential's.", "References were sought only in the crystal's primitive cell. An antipolar order that needs a larger cell wasn't tried, and could lie far lower, even below the crystal.", "The remaining notes are on the crystal's structure and ground state.", "The gap of an oxide of Zn, Cd, In or tetravalent Sn in r²SCAN is often half the real one."], "caution": "Some of these results are doubtful; see the notes after them.", "values": {"spontaneous_polarisation_μC_per_cm2": null, "switching_barrier_upper_bound_meV_per_atom": 105, "polar_well_depth_upper_bound_meV_per_atom": 0.0, "ideal_switching_field_upper_bound_MV_per_cm": 60.9, "polarisation_by_this_route_μC_per_cm2": 108, "its_components_along_the_axes_μC_per_cm2": {"b": 108}, "quanta_between_branches_μC_per_cm2": {"b": 85.8}, "shifts_along_the_polarisation_Å": {"Cd": 0.93, "Zn": 0.76, "O1": 0.04, "O2": -0.04}, "reference_band_gap_eV": 0.51, "reference_energy_above_the_crystal_meV_per_atom": 0.0, "reference_structure": {"space_group": "Pmmn", "origin_choice": 2, "cell": {"a": 3.122, "b": 4.563, "c": 6.39}, "sites": [["Cd", "2a", 0.25, 0.25, 0.1315], ["Zn", "2a", 0.25, 0.25, 0.6151], ["O", "2b", 0.25, 0.75, 0.1496], ["O", "2b", 0.25, 0.75, 0.6013]]}}, "structure": {"cell": {"a": 3.071, "b": 5.364, "c": 6.122, "beta": 96.92}, "sites": [["Cd", "2a", 0.0382, 0, 0.1223], ["Zn", "2a", 0.3167, 0.9695, 0.5982], ["O", "2a", 0.2306, 0.3342, 0.5809], ["O", "2a", 0.459, 0.8204, 0.8863]], "relaxed_in": "r²SCAN", "starting_structure": "a calculated one from the Alexandria database"}, "ground_state": {"method": "r²SCAN", "program": "dft", "energy_above_hull_meV_per_atom": 94, "magnetic_order": "none"}, "notes_on_the_results": {"notes": ["The polarisation is given as this route's and not as the crystal's, since another route gives a different one, and might be the easier if the paths were relaxed.", "The shifts of the crystal's sites run from the reference to the crystal, and are measured from the mean of the O atoms. The largest shift in any direction is 1.13 Å, of Cd.", "Barrier to reversal: at most 105 meV per atom, which is the rise out of the reference, since that lies lower. The crystal needs only 105 meV per atom, or less, to fall into it, over a hump at 42% of the way. The points between the two are interpolated and not relaxed, and another route could be easier.", "The path has a gap at every point that was calculated.", "Another reference, in space group C2/m, lies 18.1 meV per atom above the crystal. Its unrelaxed path's barrier is 134 meV per atom. By that route the polarisation would be 63.3 μC/cm² along −b, since other atoms end in other places, and so more or less charge is carried across the crystal.", "The search went on to far references, which take a large shear, or a shift of over 1.2 Å for some atom or 0.56 Å as a root mean square. Their paths' values are printed only for comparison, since a real crystal may well not switch by so long a route.", "A far one, in space group Pmma, lies 115 meV per atom above the crystal. Its unrelaxed path's barrier is 164 meV per atom, and it carries 63.3 μC/cm².", "A far one, in space group Cmcm, lies 139 meV per atom above the crystal. It gives no firm polarisation, since it has no gap, or one under 0.15 eV, in r²SCAN (whose gaps are usually too narrow). Followed across the little gap that is left, its path gives a polarisation of 108 μC/cm² along +b and a barrier of 139 meV per atom, which are too unsure to be given as values.", "The remaining notes are on the crystal's structure and ground state.", "Another structure of this formula, one from Alexandria in space group Pna2_1, lies 53 meV per atom below the crystal."]}, "run_times": {"this_property": ["r²SCAN relaxation, 6 runs (8 atoms): from 6 s (210 k-points, 4 steps) to 14 s (420 k-points, 4 steps) on 16 vCPUs, summing to 54 s.", "r²SCAN relaxation, 3 runs (8 atoms): from 6 s (240 k-points, 2 steps) to 37 s (200 k-points, 8 steps) on 4 vCPUs, summing to 49 s.", "r²SCAN single point, 3 runs (8 atoms): from 13 s (384 k-points) to 17 s (432 k-points) on 4 vCPUs (Intel Xeon), summing to 43 s.", "r²SCAN single point with band energies, 2 runs (8 atoms): 5 s (270 k-points, bands at 366 k-points) and 10 s (240 k-points, bands at 335 k-points) on 16 vCPUs.", "r²SCAN single point with band energies, 6 runs (8 atoms): from 14 s (224 k-points, bands at 18 k-points) to 26 s (240 k-points, bands at 222 k-points) on 4 vCPUs (Intel Xeon), summing to 1.9 min.", "r²SCAN single point with Berry-phase polarisation, 13 runs (8 atoms): from 25 s (847 k-points) to 81 s (832 k-points) on 4 vCPUs (Intel Xeon), summing to 12 min.", "r²SCAN single point with Berry-phase polarisation, 21 runs (8 atoms): from 8 s to 26 s (both of those: 847 k-points) on 16 vCPUs, summing to 6.1 min.", "The learned potential PET-OMat, screening of polarisation-switching paths (8 atoms, 6 paths): 23 s on 4 vCPUs (Intel Xeon).", "Together these used 3.0 vCPU-hours."]}}